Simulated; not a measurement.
{"formula": "Sc6Ru5Sb", "space_group": "Immm", "property": "Mössbauer parameters", "of": {"nucleus": "99Ru"}, "method": {"name": "r²SCAN", "program": "dft", "known_error": "In our tests its isomer shifts missed 11 measured ones by 0.06 mm/s on average, of a range of 1.9."}, "notes": ["The parameters are for atoms at rest. Velocities are for the γ ray of 89.4 keV. The coupling is eQVzz, for the excited level's tabulated quadrupole moment Q of +231 mb (Stone, IAEA, INDC(NDS)-0833, 2021). A site's number counts its element's sites in the structure's order.", "The isomer shift is against Ru metal, from the density at the nucleus by a straight line that is fitted to the measured shifts of 11 sites. Four of those are complex ions, which we calculated in salts of our own choice. We haven't compared this nucleus's calculated couplings with measured ones.", "Spin–orbit coupling is left out, which can move the gradients at and beside Sb. In our tests it moved some heavy elements' by next to nothing, and Bi's in Bi₂Se₃ by over half.", "Where the asymmetry is near 1, the signs and Vzz's axis say little."], "caution": "Some of these results are doubtful; see the notes after them.", "values": {"sites": {"Ru1": {"isomer_shift_mm_per_s": -0.09, "quadrupole_coupling_mm_per_s": 0.7, "Vzz_1e21_V_per_m2": 9.04, "asymmetry": 0.47, "Vzz_axis": "along b"}, "Ru2": {"isomer_shift_mm_per_s": -0.15, "quadrupole_coupling_mm_per_s": 0.05, "Vzz_1e21_V_per_m2": 0.6, "asymmetry": 0.97}, "Ru3": {"isomer_shift_mm_per_s": -0.17, "quadrupole_coupling_mm_per_s": -0.45, "Vzz_1e21_V_per_m2": -5.76, "asymmetry": 0.01, "Vzz_axis": "along b"}}, "mean_isomer_shift_mm_per_s": -0.15}, "structure": {"cell": {"a": 4.551, "b": 6.655, "c": 13.619}, "sites": [["Sc", "4g", 0, 0.2242, 0], ["Sc", "8l", 0, 0.263, 0.3259], ["Ru", "2b", 0, 0.5, 0.5], ["Ru", "4i", 0, 0, 0.1682], ["Ru", "4j", 0.5, 0, 0.3387], ["Sb", "2c", 0.5, 0.5, 0]], "relaxed_in": "r²SCAN", "starting_structure": "a calculated one from the Alexandria database"}, "ground_state": {"method": "r²SCAN", "program": "dft", "energy_above_hull_meV_per_atom": 0, "magnetic_order": "none"}, "notes_on_the_results": {"notes": ["At Ru2, a coarser mesh of k-points changes the quadrupole coupling by 0.01 mm/s.", "At Ru2 the asymmetry is so near 1 that the quadrupole coupling and Vzz have no sign.", "By Löwdin's projections, Ru1's d orbitals hold 7.56 electrons, and dxy + dx²−y² − (dxz + dyz)/2 − dz² is +0.02, with z along the axis of Vzz; Ru2's d orbitals hold 7.57 electrons, and dxy + dx²−y² − (dxz + dyz)/2 − dz² is +0.03, with z along the axis of Vzz; Ru3's d orbitals hold 7.61 electrons, and dxy + dx²−y² − (dxz + dyz)/2 − dz² is −0.01, with z along the axis of Vzz. These counts move charge from anions to cations, so they compare only between sites with like neighbours, and to about 0.03 electron. A positive imbalance makes Vzz more positive, but uneven p orbitals, which aren't counted, often outweigh it."]}, "run_times": {"this_property": ["r²SCAN single point with electric field gradients (12 atoms, 960 k-points): 17 s on 16 vCPUs (AMD EPYC).", "r²SCAN single point with electric field gradients (12 atoms, 432 k-points): 28 s on 4 vCPUs (AMD EPYC).", "r²SCAN single point (12 atoms, 432 k-points): 40 s on 4 vCPUs (AMD EPYC).", "Together these used 9.1 vCPU-minutes."]}}